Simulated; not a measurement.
{"formula": "BiGaSbO6", "space_group": "P-31c", "property": "relaxed structure and formation energy", "method": {"name": "r²SCAN", "program": "dft", "known_error": "On oxides and halides in our tests, it missed measured formation enthalpies by 0.07 eV per atom and volumes by 1% on average. Its competing phases and elements may have used any of our builds. Put on one zero, their energies agreed within 0.13 meV per atom in nine of ten, but about one magnetic run in fifty ended in another state."}, "notes": ["A learned potential took the relaxation's first steps, and DFT finished it. No distortion of lower symmetry was looked for, except any that an order of spins or orbitals brings, so the crystal may be unstable against one.", "The values with spin–orbit coupling rest on a further run, with no atom moved. All the others leave it out. In our tests on four compounds of Pb, formation energies lay 0.12 eV per atom below measured enthalpies on average without the coupling, and 0.03 below with it.", "The hull is built from a list of measured and predicted phases of these elements, in the same method. Most of those were relaxed by a learned potential and then loosely by DFT, which in a few left the potential's cell as it was.", "Without spin–orbit coupling, which lowers free atoms of Tl, Pb, Bi and Po, the cohesive energy is too high.", "The states at the Fermi level are averaged over about 0.1 eV.", "Our list of phases has no other structure of this formula, so none was compared.", "By the formula's charges, its Bi or Sb has a partly filled s shell, so in the real crystal those ions may split into two valences and open a gap. In our tests BaBiO₃, SrBiO₃ and BiO₂ were metals with one Bi site, but had gaps in lower forms with two."], "values": {"formation_energy_eV_per_atom": -1.52, "energy_above_hull_meV_per_atom": 72, "cohesive_energy_eV_per_atom": 4.27, "band_gap_eV": 0.0, "states_at_fermi_level_per_eV_per_atom": 0.23, "unenhanced_sommerfeld_coefficient_mJ_per_K2_per_mol_of_atoms": 0.54, "density_g_per_cm3": 7.46, "volume_Å3_per_atom": 12.28, "magnetic_order": "none", "formation_energy_with_spin_orbit_eV_per_atom": -1.456, "band_gap_with_spin_orbit_eV": 0.0, "states_at_fermi_level_with_spin_orbit_per_eV_per_atom": 0.23, "dimensions_of_bonding": 3, "is_polar": false, "nearest_neighbours_Å": {"Ga–O": 1.98, "Sb–O": 1.98, "Bi–O": 2.27}, "neighbours": {"Bi": "6 O at 2.27 Å [BiO₆ octahedron]", "Ga": "6 O at 1.98 Å [GaO₆ octahedron, angles 82 to 94°]", "Sb": "6 O at 1.98 Å [SbO₆ octahedron, angles 81 to 94°]", "O": "1 Ga at 1.98 Å, 1 Sb at 1.98 Å (Ga–O–Sb 98°) and 1 Bi at 2.27 Å"}, "shortest_distances_of_other_pairs_Å": {"Ga–Sb": 3.0, "Bi–Ga": 3.82, "Bi–Sb": 3.82}, "lowest_mixture_of_other_formulas": [{"formula": "BiSbO4", "space_group": "C2/c", "share_of_atoms": 0.667, "formation_energy_eV_per_atom": -1.516, "structure_is_from": "the Materials Project"}, {"formula": "Ga2O3", "space_group": "C2/m", "share_of_atoms": 0.278, "formation_energy_eV_per_atom": -2.087, "structure_is_from": "the Materials Project"}, {"formula": "O2", "space_group": "C2/m", "share_of_atoms": 0.056, "formation_energy_eV_per_atom": -0.028, "structure_is_from": "the Materials Project"}], "energy_above_that_mixture_meV_per_atom": 72}, "structure": {"cell": {"a": 5.19, "c": 9.471}, "sites": [["Bi", "2b", 0, 0, 0], ["Ga", "2c", "1/3", "2/3", 0.25], ["Sb", "2d", "2/3", "1/3", 0.25], ["O", "12i", 0.0011, 0.3595, 0.1373]], "relaxed_in": "r²SCAN", "before_relaxation": {"source": "a calculated one from the Alexandria database", "space_group": "P-31c", "cell": {"a": 5.265, "c": 9.585}, "sites": [["Bi", "2b", 0, 0, 0], ["Ga", "2c", "1/3", "2/3", 0.25], ["Sb", "2d", "2/3", "1/3", 0.25], ["O", "12i", 0.001, 0.3606, 0.1369]]}}, "notes_on_the_results": {"notes": ["Through its 6 O, Bi shares corners with 6 Ga and 6 Sb. Through its 6 O, Ga shares edges with 3 Sb, and corners with 6 Bi. Through its 6 O, Sb shares edges with 3 Ga, and corners with 6 Bi.", "The formation energy is relative to rhombohedral Bi, α-Ga, rhombohedral Sb and O₂ molecules.", "No moments survive from a start with parallel spins.", "It has no gap, as the valence and conduction bands overlap, by at least 0.57 eV.", "With spin–orbit coupling it has no gap, as the valence and conduction bands overlap by at least 0.58 eV. Without it there is none, as they overlap by at least 0.57 eV. The two overlaps come from different k-points, so a change in them needn't all be the coupling's."]}, "run_times": {"relaxation_and_ground_state": ["The learned potential PET-MAD, first guess at the structure, which DFT may not use (18 atoms): 17 s on 4 vCPUs (AMD EPYC).", "r²SCAN single point, 3 runs (18 atoms): from 11 s (108 k-points, light settings) to 17 s (108 k-points, spin-polarised, light settings) on 4 vCPUs (AMD EPYC), summing to 43 s.", "r²SCAN single point (18 atoms, 600 k-points): 10 s on 16 vCPUs (AMD EPYC).", "r²SCAN relaxation (18 atoms, 196 k-points, 5 steps): 10 s on 16 vCPUs (AMD EPYC).", "r²SCAN single point with band energies, 4 runs (18 atoms, 320 k-points): from 10 s (bands at 15 k-points) to 27 s (bands at 441 k-points) on 16 vCPUs (AMD EPYC), summing to 64 s.", "r²SCAN single point with density of states (18 atoms, 108 k-points, 864-point k-mesh for the density of states): 11 s on 16 vCPUs (AMD EPYC).", "r²SCAN+SOC single point with density of states (18 atoms, 108 k-points, 864-point k-mesh for the density of states): 34 s on 16 vCPUs (AMD EPYC).", "r²SCAN+SOC single point with band energies (18 atoms, 108 k-points, bands at 10 k-points): 16 s on 16 vCPUs (AMD EPYC).", "Together these used 43 vCPU-minutes."]}}